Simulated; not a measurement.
{"formula": "Y4Ag3Zn", "space_group": "Pmm2", "property": "plasma frequency and Fermi velocity", "method": {"name": "r²SCAN", "program": "The DFT code and BoltzTraP2 26.3.1", "known_error": "In our tests on 28 metals, its plasma frequencies missed the measured ones by 13% in the median and were mostly too high, most of all in the magnets Fe and FeSn, at 1.7 and 2.6 times the measured."}, "notes": ["BoltzTraP2 interpolated the bands from 1235 irreducible k-points. The sums over the Fermi surface are at 300 K, without spin–orbit coupling. The plasma frequency is Drude's, unscreened. All electrons are taken to have one mean free path λ, which isn't calculated. Correlations that make electrons heavier are left out.", "These are the figures of the magnetic order that is given, and can change much with that order."], "caution": "The crystal's structure or ground state is in some doubt; see the notes after the results.", "structure": {"cell": {"a": 3.734, "b": 4.707, "c": 11.087}, "sites": [["Y", "1a", 0, 0, 0], ["Y", "1b", 0, 0.5, 0.2838], ["Y", "1c", 0.5, 0, 0.5001], ["Y", "1d", 0.5, 0.5, 0.7876], ["Ag", "1a", 0, 0, 0.7207], ["Ag", "1b", 0, 0.5, 0.5626], ["Ag", "1c", 0.5, 0, 0.2172], ["Zn", "1d", 0.5, 0.5, 0.0649]], "relaxed_in": "r²SCAN", "starting_structure": "a calculated one from the Alexandria database"}, "values": {"plasma_frequency_eV": 2.66, "rms_fermi_velocity_1e5_m_per_s": 2.63, "resistivity_times_mean_free_path_1e-16_ohm_m2": 20.7, "lowest_plasma_frequency_eV": 2.3, "highest_plasma_frequency_eV": 3.16, "resistivity_times_mean_free_path_along_best_axis_1e-16_ohm_m2": 16.5, "resistivity_times_mean_free_path_along_worst_axis_1e-16_ohm_m2": 24.9, "spin_polarisation_of_current_percent": 3}, "ground_state": {"method": "r²SCAN", "program": "dft", "energy_above_hull_meV_per_atom": 41, "magnetic_order": "ferromagnetic", "kind_of_order_is_decided_in_this_method": false}, "notes_on_the_results": {"notes": ["The plasma frequency is 3.16 eV along a, 2.44 along b and 2.30 along c, with a root mean square of 2.66.", "The resistivity times λ is 16.5 × 10⁻¹⁶ Ω m² along a, 22.8 along b and 24.9 along c, with a harmonic mean of 20.7.", "The mean plasma frequency is 1.91 eV for the majority spin and 1.86 eV for the minority spin, which add in squares. In these sums the two spins have 0.48 and 0.47 states per eV and atom, with root-mean-square velocities of 2.64 and 2.61 × 10⁵ m/s. With one relaxation time, the current's spin polarisation is 3%, in favour of the majority spin.", "The remaining notes are on the crystal's structure and ground state.", "Another structure of this formula, one from Alexandria in space group P4/mmm, lies 40 meV per atom below the crystal.", "The magnetic order is undecided, since a rougher run with opposed spins, which are slight within the atomic spheres, ended near or below parallel spins and wasn't followed up. DFT often gives a metal weak moments that the real one lacks, so this one's may not be real."]}, "run_times": {"this_property": ["r²SCAN single point with band energies, 8 runs (8 atoms, 480 k-points, spin-polarised): from 40 s (bands at 192 k-points) to 2.5 min (bands at 618 k-points) on 16 vCPUs, summing to 14 min.", "BoltzTraP2, band interpolation and Boltzmann transport, 4 runs (8 atoms): from 5 s (17 bands, 80 irreducible k-points) to 11 s (17 bands, 1,235 irreducible k-points) on 4 vCPUs (AMD EPYC), summing to 26 s.", "Together these used 3.7 vCPU-hours."]}}